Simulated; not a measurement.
{"formula": "InGeF7", "space_group": "P2_1", "property": "spin–orbit splittings at the band edges", "method": {"name": "r²SCAN with spin–orbit coupling", "program": "dft", "known_error": "In our tests on 11 semiconductors with no atom heavier than tellurium, r²SCAN's split-off energies were typically 5% under the measured ones (in Carrier and Wei, arXiv:cond-mat/0403409), while its gaps are usually too narrow, and its spin splittings have had only one test against measurement (Sakano et al., arXiv:1205.3005)."}, "notes": ["The bands, and so the gap, were made self-consistent with spin–orbit coupling, with no atom moved.", "The remaining notes are on the crystal's structure and ground state.", "The gap of a halide in r²SCAN is typically 25 to 35% too narrow, by our tests."], "structure": {"cell": {"a": 5.518, "b": 5.256, "c": 7.898, "beta": 106.35}, "sites": [["In", "2a", 0.1353, 0, 0.2013], ["Ge", "2a", 0.3346, 0.0118, 0.7276], ["F", "2a", 0.0542, 0.209, 0.6897], ["F", "2a", 0.0547, 0.7069, 0.0152], ["F", "2a", 0.144, 0.727, 0.7075], ["F", "2a", 0.2837, 0.0098, 0.4925], ["F", "2a", 0.3962, 0.0305, 0.9561], ["F", "2a", 0.3806, 0.3248, 0.2533], ["F", "2a", 0.484, 0.8016, 0.273]], "relaxed_in": "r²SCAN", "starting_structure": "a guess, made by putting other elements into another crystal's structure, and relaxing or resizing it with learned potentials"}, "values": {"r²SCAN_gap_without_the_coupling_eV": 4.29, "r²SCAN_gap_with_the_coupling_eV": 4.29, "valence_top_at": "Γ", "conduction_bottom_at": "Γ", "valence_spin_splitting_meV": 0, "valence_spin_splitting_coefficient_α_eV_Å": "under 0.05", "conduction_spin_splitting_meV": 0, "conduction_spin_splitting_coefficient_α_eV_Å": "under 0.05"}, "ground_state": {"method": "r²SCAN", "program": "dft", "energy_above_hull_meV_per_atom": 0, "magnetic_order": "none"}, "notes_on_the_results": {"notes": ["Without the coupling, neither edge is a threefold level that lies clear of the other bands, so no split-off energy is given.", "Spins at the valence edge: the band's two branches lie within 1 meV of each other. Near Γ they have no splitting that is linear in k, or one with a coefficient under 0.05 eV Å. The fit gives about 0.014, which is too small to be resolved here.", "Spins at the conduction edge: the band's two branches lie within 1 meV of each other. Near Γ they have no splitting that is linear in k, or one with a coefficient under 0.05 eV Å."]}, "run_times": {"this_property": ["r²SCAN+SOC single point with band energies (18 atoms, 48 k-points, with a search for the band edges over many further k-points): 61 s on 16 vCPUs (AMD EPYC)."]}}